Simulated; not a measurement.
{"formula": "Sr6Pt(CN2)2N3", "space_group": "P2_12_12", "property": "refractive index and optical absorption", "method": {"name": "r²SCAN by independent particles, moved to HSE06's gap, without excitons, local fields, phonons or spin–orbit coupling", "program": "dft", "known_error": "We have no test on magnets, and in our tests on 54 other crystals with direct gaps over 1.2 eV, it missed the refractive index measured below the gap by 3% on average."}, "notes": ["Spin–orbit coupling, which is left out, may change the gap and this spectrum.", "The onsets share the error of HSE06's gap. We have no test on such magnets, and in our tests on 44 magnetic insulators of 3d metals HSE06 missed the measured gap by 0.7 eV on average.", "The remaining notes are on the crystal's structure and ground state.", "r²SCAN can choose the wrong magnetic order, or give one to a crystal that really has none."], "caution": "Some of these results are doubtful; see the notes after them.", "values": {"refractive_index_at_long_wavelengths": 2.41, "electronic_permittivity": 5.81, "refractive_index_at_589_nm": 2.67, "refractive_index_at_589_nm_by_polarisation": {"along a": 3.27, "along b": 2.35, "along c": 2.28}, "birefringence_at_long_wavelengths": 0.373, "birefringence_at_589_nm": 1.023, "abbe_number": null, "onset_of_direct_absorption_at_1_per_μm_eV": 1.11, "onset_above_band_gap_eV": 0.06, "onset_of_direct_absorption_at_10_per_μm_eV": 1.12, "direct_absorption_at_589_nm_per_μm": 3.4, "efficiency_of_an_ideal_solar_cell_0.5_μm_thick_by_direct_absorption_percent": 19.9}, "structure": {"cell": {"a": 9.993, "b": 14.636, "c": 3.845}, "sites": [["Sr", "4c", 0.0684, 0.3893, 0.4468], ["Sr", "4c", 0.1, 0.8344, -0.0082], ["Sr", "4c", 0.2439, 0.556, 0.9468], ["Pt", "2a", 0, 0, 0.5201], ["C", "4c", 0.2254, 0.2183, 0.6763], ["N", "2b", 0, 0.5, 0.9404], ["N", "4c", 0.1304, 0.2442, 0.8541], ["N", "4c", 0.1717, 0.6931, 0.4735], ["N", "4c", 0.1818, 0.9413, 0.5246]], "relaxed_in": "r²SCAN", "starting_structure": "a guess, made by putting other elements into another crystal's structure, and relaxing or resizing it with learned potentials"}, "ground_state": {"method": "r²SCAN", "program": "dft", "energy_above_hull_meV_per_atom": 0, "magnetic_order": "antiferromagnetic", "kind_of_order_is_decided_in_this_method": false}, "notes_on_the_results": {"notes": ["Every transition is moved up by 0.85 eV, which makes the least direct gap 1.11 eV, as in HSE06. The band gap in HSE06 is 1.05 eV, and without phonons nothing is absorbed between the two.", "The transition across r²SCAN's least direct gap is weak: its Kane energy 2|p|²/m is 0.03 eV, as a mean over polarisations (0.00 along a, 0.00 along b and 0.08 along c). That is summed over the 2 transitions within about 0.03 eV of the lowest. The first transition at that point whose mean Kane energy is 1 eV or more lies 1.83 eV higher. But absorption is strong just above that gap, so the transition across the least direct gap doesn't describe the edge.", "Some polarisation reaches 1 per μm at 1.11 eV, and each has done so by 1.44 eV. But they don't all reach it at once until 2.11 eV. By axis, it is first reached at 1.44 eV along a, 1.13 eV along b and 1.11 eV along c.", "Up to 8 eV, the mean ε₂, smoothed by 0.1 eV, has peaks of 5.6 at 2.9 eV, 4.7 at 3.6 eV, 4.5 at 5.4 eV and 4.9 at 6.8 eV.", "Light of 589 nm lies above the direct gap, so the index there is the real part of a complex one, which we haven't tested and which can change fast with the wavelength. The mean index rises by 0.2831 from 656 to 486 nm, for an Abbe number of 5.9, which doesn't count, since the crystal absorbs at or near those wavelengths.", "Sunlight (AM1.5G) offers 45.5 mA/cm² above the band gap of 1.05 eV, of which a film 500 nm thick on a mirror, with no reflection at its front, absorbs 28.9 by direct transitions. With only the radiative loss of a perfect absorber with that gap, a film's efficiency would be 19.9%. That is as uncertain as the absorption near the edge.", "The shift exceeds the gap that it corrects, so the strength of the absorption near the edge is uncertain. Where that absorption is strong, the index is uncertain too, even at long wavelengths. In a magnet one shift for all transitions is crude, and those within an ion's own shell, which colour many such crystals, are missing. Its magnetic order, with its orbitals, has less symmetry than the given structure, and so adds to any difference between polarisations. Domains, or warmth, would average that part out. If p, d or f levels of Pt form a band edge, spin–orbit coupling mixes them, which can brighten a weak or forbidden transition, though not one that parity forbids, and can shrink the spread between polarisations.", "The order of its spins splits polarisations that the given structure makes alike, so the spread of the onsets is unsure, and the birefringence may owe something to that order.", "HSE06 can hold up moments and open a false gap in a compound of a 4d or 5d metal that is really a metal, as many ruthenates and molybdates are.", "The remaining notes are on the crystal's structure and ground state.", "The magnetic order is undecided, since the lowest states are too close to rank with confidence.", "In its magnetic order, a distortion shifts atoms by up to 0.02 Å, which is averaged out in the structure that is given.", "The ground state's band edges weren't searched for again with spin–orbit coupling, so its gap with that may be too wide.", "In r²SCAN, a gap as narrow as this crystal's is often half the real one, or less."]}, "run_times": {"this_property": ["HSE06 single point with band energies (64 atoms, 6 k-points, bands at 3 k-points, spin-polarised): 6.1 min on 32 vCPUs (AMD EPYC).", "r²SCAN single point with independent-particle optics (64 atoms, 80 k-points, 363 empty bands, k·p interpolation between the k-points, spin-polarised): 3.8 h on 32 vCPUs (AMD EPYC).", "r²SCAN single point with independent-particle optics (64 atoms, 80 k-points, 1 k-point for the optics, 215 empty bands, spin-polarised): 29 min on 16 vCPUs (AMD EPYC).", "Together these used 133 vCPU-hours."]}}